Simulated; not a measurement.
{"formula": "PaCo6Si4", "space_group": "P-6m2", "property": "magnetic ground state among collinear orders", "method": {"name": "r²SCAN", "program": "dft", "known_error": "On metals of V to Ni other than oxides and halides in our tests, it told rightly whether a magnet has a net moment or is an antiferromagnet in 82 of 96, made strong magnets' net moments 14% too large on average, and gave moments to 13 of 22 that have no magnetic order. Its competing phases and elements may have used any of our builds. Put on one zero, their energies agreed within 0.13 meV per atom in nine of ten, but about one magnetic run in fifty ended in another state."}, "notes": ["The moments are spins alone, and a site's is that within a sphere whose radius is about 0.4 of its atom's shortest bond.", "A label such as Co1 counts that element's sites, in the structure's order.", "The values with spin–orbit coupling rest on a further run, with no atom moved and the spins started along c. All the others leave it out.", "Few compounds of Pa have been made, so a missing competing phase is likelier than usual.", "Plain r²SCAN's moments in the antiferromagnetic metals that we tested were about right where the measured ones are large, but 1 to 2 μB too high where those are about 2 μB or less. Plain r²SCAN also gives moments, small or large, to many metals that have no magnetic order.", "DFT can miss strong correlation in the 5f bands of protactinium, so the real states at the Fermi level may be quite different."], "caution": "Some of these results are doubtful; see the notes after them.", "values": {"magnetic_order": "antiferromagnetic", "kind_of_order_is_decided_in_this_method": false, "net_moment_μB_per_formula_unit": 0.0, "site_moments_μB": {"Pa": [0.05, -0.05], "Co1": [0.55, -0.55, 0.0], "Co2": [0.61, -0.61, 0.47, -0.47], "Si2": 0.0}, "with_spin_orbit": {"sizes_of_spin_moments_μB": {"Co": {"from": 0.02, "to": 0.6}}}, "without_it_on_the_same_k_points": {"sizes_of_spin_moments_μB": {"Co": {"from": 0.02, "to": 0.61}}}, "list_of_orders": [{"order": "the ground state's order (spins opposed in none of the Co2–Co2 pairs at 3.63 Å and 2/3 at 3.95 Å)", "energy_meV_per_magnetic_atom": -0.5}, {"order": "parallel spins", "energy_meV_per_magnetic_atom": 0}, {"order": "spins opposed in all of the Co2–Co2 pairs at 3.63 Å and none at 3.95 Å (0.6 μB on only half of the Co)", "energy_meV_per_magnetic_atom": 6.7}, {"order": "no moments", "energy_meV_per_magnetic_atom": 12.3}]}, "structure": {"cell": {"a": 6.52, "c": 3.633}, "sites": [["Pa", "1a", 0, 0, 0], ["Co", "3j", 0.5335, 0.4665, 0], ["Co", "3k", 0.2021, 0.7979, 0.5], ["Si", "1c", "1/3", "2/3", 0], ["Si", "3k", 0.7981, 0.2019, 0.5]], "relaxed_in": "r²SCAN", "starting_structure": "a calculated one from the Alexandria database"}, "ground_state": {"method": "r²SCAN", "program": "dft", "energy_above_hull_meV_per_atom": 0}, "notes_on_the_results": {"notes": ["By their coarse meshes of k-points, the list's energies can be several meV off.", "The magnetic order is undecided, since the lowest states are too close to rank with confidence. One of them has a net moment of 1.8 μB per formula unit, and the values are for another. Spins are parallel out to 3.91 Å, and opposed in 2/3 of the Co2–Co2 pairs at 3.95 Å and in none of the Co1–Co2 pairs at 4.16 Å. The spins form (100) layers 2.0 to 3.6 Å apart, two up and two down.", "This is the lowest state found from 15 collinear starts. The list's distances and energies, per magnetic atom, are from rougher runs with fewer k-points, on the structure relaxed from parallel spins. With the two compared states relaxed and with the full k-points, this state lies 0.8 meV per magnetic atom below parallel spins. The atoms that count as magnetic here are 5/6 of the Co."]}}